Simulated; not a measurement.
{"subject": "SnO₂ with P on 2.08% of the Sn sites (5.7×10²⁰ cm⁻³)", "series": ["Dopants on 2.08% of the Sn sites of SnO₂ (5.7×10²⁰ cm⁻³)", "P on Sn in SnO₂"], "host": {"name": "SnO₂", "space_group": "P4_2/mnm", "conventional_vectors_ang": {"a": [4.759, 0.0, 0.0], "b": [0.0, 4.759, 0.0], "c": [0.0, 0.0, 3.201]}, "about": "Its lattice was relaxed beforehand in our DFT code, with r²SCAN.", "conduction_edge_at": "Γ", "valence_edge_at": "Γ"}, "cell": {"about": "One neutral dopant in a periodic cell with the undoped lattice, so the dopants form an ordered array, all of them substitutional, with no pairs, clusters or compensating defects. It doesn't show whether so much can be dissolved, or how much of it would be active in a real sample. In particular, one neutral dopant can't form a negative DX centre by taking another's electron.", "formula": "Sn47O96P", "nearest_dopants_apart_ang": 13.5, "vectors_ang": [[-9.519, 9.519, 0.0], [-9.519, -9.519, 0.0], [9.519, 0.0, 9.603]]}, "structure": {"method": "r²SCAN in VASP 6.6.1 (our patched build), on a k-mesh of 3×3×3, through Γ, with our own optimiser. PBEsol first relaxed 6 starts with no symmetry in a cell of 72 atoms: the dopant on its site, with its neighbours moved out or in, with a bond broken in either of two ways, and shaken. r²SCAN then relaxed the lowest few there, each with the symmetry that it nearly had, and the best once more with no symmetry and a bond stretched. The lowest, and up to three others that might be lower at this concentration, were then relaxed in this cell. A form with less symmetry is taken only if it's lower by about 0.03 eV. In r²SCAN, a dopant whose valence differs from the replaced atom's began with a moment, and unless one is given lost it, or was lower without it. A hybrid's own relaxation, which wasn't run, might trap a carrier that this leaves free.", "site": "Sn site, beside 6 O", "point_group": "mmm", "keeps_the_site's_symmetry": true, "dopant's_move_ang": 0.0, "bonds_ang": ["O 1.765", "O 1.765", "O 1.765", "O 1.765", "O 1.813", "O 1.813"], "the_replaced_atom's_bonds_ang": ["O 2.058", "O 2.058", "O 2.067", "O 2.067", "O 2.067", "O 2.067"], "atoms_near_the_dopant_ang": ["P 0.000 0.000 0.000", "O -0.833 0.834 -1.314", "O -0.833 0.833 1.314", "O 0.834 -0.833 -1.314", "O 0.833 -0.833 1.314", "O 1.282 1.282 0.000", "O -1.282 -1.282 0.000", "Sn 0.000 0.000 3.110", "Sn 0.000 0.000 -3.110", "O -3.336 1.470 0.000", "O -1.470 3.336 0.000", "O 1.470 -3.336 0.000", "O 3.336 -1.470 0.000", "Sn 2.334 2.334 1.584", "Sn -2.334 -2.334 1.584", "Sn -2.334 -2.334 -1.584", "Sn 2.334 2.334 -1.584", "Sn -2.366 2.366 1.566", "Sn 2.366 -2.366 1.566", "Sn -2.366 2.366 -1.566", "Sn 2.366 -2.366 -1.566", "O 1.435 1.435 3.183", "O -1.435 -1.435 3.183", "O -1.435 -1.435 -3.183", "O 1.435 1.435 -3.183"]}, "lattice_strain": {"method": "r²SCAN in VASP 6.6.1 (our patched build): the doped cell's stress, less the undoped cell's and corrected for the plane waves' cutoff and the forces left on its atoms, over the host's stiffness. This is the strain that would free the cell, to first order, averaged over the dopant's orientations. It includes the free carriers' own effect. The bands below are at the undoped lattice, and the gap's further change is the undoped host's under this strain, in r²SCAN.", "known_error": "Against measured lattices, for 17 dopants in Si, Ge, diamond, GaAs, GaSb and two oxides, the median error in the strain over the dopants' density was 0.25 Å³, or 9%, with every sign right, which passed our check. In those oxides, Nb's in SrTiO₃ was 1% too large, and Sn's in In₂O₃ 37% too small. It has no layered host.", "mean_linear_strain_percent": -0.159, "by_axis_percent": {"across c": -0.129, "along c": -0.219}, "linear_strain_over_the_dopants'_density_ang3": -2.76, "gap's_further_change_eV": 0.058}, "bands": {"method": "Each method is a self-consistent run in VASP 6.6.1 (our patched build) on the structure above, with a Gaussian smearing of 0.08 eV and no spin–orbit coupling. Our own script unfolds its orbitals by projecting them on the host's Bloch states. A doped cell's band edge is where most of the weight of the host's edge state has gone, so the dopant's own states may lie in the gap beyond it. Where the dopant splits degenerate states, an edge or valley is the mean of those that fold onto one k-point of the cell. Changes are from the same cell with no dopant, and an edge's own shift is against the mean potential at the cores of the host's atoms beyond the dopant's neighbours. A share on an atom is that of the weight within all the atoms' spheres. Carriers count as free where over half of their orbital (or 35%, if that gives a whole number of them) lies on the host's few states nearest the edge, or nearly all on its nearest dozen, and the edge itself holds some. Two filled orbitals that share one such state evenly count as one. The plane waves reach 430 eV, with the PAW files O_GW, P_GW and Sn_d. The undoped host's Fermi surface for that many carriers comes from fine k-meshes of its primitive cell, in the same method, at 0 K, and gives the rigid bands' values. The unfolded band's shift and slope at one pair of k-points then give the values with the dopant, and those with the same carriers in a uniform background in its place. Those points lie away from the array's Bragg planes, on HSE06's surface for the nearest of 0.5, 1, 2 or 3 carriers in the cell. An ordered array also slows an orbital just by mixing in the host's states that it folds nearby, as a random alloy wouldn't. So the slope is divided by that which the same mixture of up to 14 of the nearest would have in the rigid bands. The Fermi level and the edges keep the array's repulsion between those states, except among nearly level ones, whose mean is taken. The optical mass is ne²/ε₀ωp², with ωp unscreened, so a measured plasma edge lies lower by about √ε∞. It has no enhancement by phonons. None of these functionals has the carriers' dynamical screening, which narrows a real doped crystal's gap, and only the hybrid has part of their exchange. The absorption edge is the lowest vertical transition that the carriers don't block, whether or not it's allowed, with no excitons or band tails. The band that holds no carriers is taken to shift as its edge does. The array folds host states near the conduction edge onto each other, and the dopant's self-consistent potential mixes them. The scattering potential is the root-mean-square matrix element between those that first become nearly level, about 1.07 eV from the edge and 0.57 Å⁻¹ apart, times the cell's volume. Where a second band is nearly level at the same wavevector, the mean includes the element with it too, which may be zero by symmetry. In the Born approximation the rate of scattering between them goes as its square. It isn't a mobility, and says nothing of scattering between other states. It's left out where the dopant mixes them strongly with further levels.", "known_error": "The masses missed our check against measured plasma energies: for 10 pairs of host and dopant, HSE06's median error was 32%, and the meta-GGAs' 19 to 34%. In HSE06, Mo in In₂O₃ got no mass, and counts as a miss. P in Ge was within 1%, Sn in In₂O₃ about 10% too light, C in GaAs 45% too heavy, and Nb in SrTiO₃ 65% too light. Two labs' masses for Al in ZnO themselves differ by a factor of 1.8. The rise of the absorption edge, or of the Fermi level over the valence edge, missed our check: for 10 donors in oxides and GaN, HSE06's was always above the measured one, by a median of 0.24 eV, or 82%, and the meta-GGAs' by 0.23 to 0.29 eV. It had the right order in 39 of the 41 pairs of one lab's samples that differ by over 0.05 eV. The gap's narrowing by carriers missed our check: for Si in β-Ga₂O₃ and Zn in GaAs, HSE06 gave only about 12% of that inferred from measurements, and the meta-GGAs about 5%. In our tests on F in ZnO and Al in Si, a cutoff of 620 eV with finer grids moved the meta-GGAs' change of gap, Fermi level and mass by at most 1%. For Al in 54 atoms of Si, a finer k-mesh moved HSE06's by 3%, 1% and under 1%. The array's shape matters. For 147 dopants in two shapes of cell, scaled to one concentration, r²SCAN's change of gap differed by a median of 0.012 eV (28% of it), and for one in ten by over 0.04 eV, or more than its own size. Between two shapes of cell, for 120 donors and acceptors in r²SCAN, the dopant's effect on the Fermi level differed by a median of 0.006 eV (2% of its depth), and for one in ten by over 0.04 eV (9%). Its effect on the mass differed by under 4% of the mass for nine in ten.", "r²SCAN, a meta-GGA": {"k_mesh": "3×3×3, through Γ", "spin": "It was run without spin.", "outcome": "Each dopant gives 1 free electron to the host's conduction band, or 5.7×10²⁰ cm⁻³.", "undoped_gap_eV": 1.787, "gap_change_eV": -0.171, "conduction_edge": {"shift_eV": -0.123, "weight_kept_percent": 98, "on_the_dopant_percent": 1.5}, "valence_edge": {"shift_eV": 0.048, "weight_kept_percent": 91, "on_the_dopant_percent": 0.0}, "free_electrons": {"with_the_dopant": {"fermi_level_above_the_conduction_edge_eV": 0.908, "fermi_level_above_the_valence_edge_eV": 2.524, "absorption_edge's_rise_eV": 0.864, "optical_mass_in_electron_masses": 0.342, "unscreened_plasma_energy_eV": 1.52}, "undoped_in_a_uniform_background": {"gap_change_eV": -0.003, "fermi_level_above_the_conduction_edge_eV": 0.9, "absorption_edge's_rise_eV": 1.024, "optical_mass_in_electron_masses": 0.343, "unscreened_plasma_energy_eV": 1.52}, "undoped_with_rigid_bands": {"fermi_level_above_the_conduction_edge_eV": 0.899, "absorption_edge's_rise_eV": 1.025, "optical_mass_in_electron_masses": 0.344, "optical_mass_by_axis": {"across c": 0.369, "along c": 0.303}, "unscreened_plasma_energy_eV": 1.52, "states_at_the_fermi_level_per_eV_cm3": 1.2e+21}, "rigid_bands'_change_with_spin_orbit_coupling": {"fermi_level's_depth_eV": -0.001, "optical_mass_percent": 0}}, "band_at_the_fermi_surface": {"slope_over_the_undoped_band's": 1.01, "with_only_the_seven_nearest_put_down_to_the_array": 1.01, "with_the_array's_own_slowing": 1.0, "weight_kept_percent": 97, "on_the_dopant_percent": 1.5, "mostly_in_its_shell": "s", "on_the_replaced_atom_when_undoped_percent": 1.1}, "scattering_potential_for_electrons_eV_ang3": 36.0}, "TASK, a meta-GGA made for band gaps": {"k_mesh": "3×3×3, through Γ", "spin": "It was run without spin.", "outcome": "Each dopant gives 1 free electron to the host's conduction band, or 5.7×10²⁰ cm⁻³.", "undoped_gap_eV": 2.654, "gap_change_eV": -0.19, "conduction_edge": {"shift_eV": -0.136, "weight_kept_percent": 98, "on_the_dopant_percent": 1.6}, "valence_edge": {"shift_eV": 0.055, "weight_kept_percent": 89, "on_the_dopant_percent": 0.0, "split_between": [{"shift_eV": -0.185, "weight_percent": 7}, {"shift_eV": 0.055, "weight_percent": 89}]}, "free_electrons": {"with_the_dopant": {"fermi_level_above_the_conduction_edge_eV": 0.836, "fermi_level_above_the_valence_edge_eV": 3.3, "absorption_edge's_rise_eV": 0.774, "optical_mass_in_electron_masses": 0.355, "unscreened_plasma_energy_eV": 1.49}, "undoped_in_a_uniform_background": {"gap_change_eV": -0.01, "fermi_level_above_the_conduction_edge_eV": 0.829, "absorption_edge's_rise_eV": 0.948, "optical_mass_in_electron_masses": 0.357, "unscreened_plasma_energy_eV": 1.49}, "undoped_with_rigid_bands": {"fermi_level_above_the_conduction_edge_eV": 0.827, "absorption_edge's_rise_eV": 0.955, "optical_mass_in_electron_masses": 0.358, "optical_mass_by_axis": {"across c": 0.383, "along c": 0.316}, "unscreened_plasma_energy_eV": 1.49, "states_at_the_fermi_level_per_eV_cm3": 1.2e+21}}, "band_at_the_fermi_surface": {"slope_over_the_undoped_band's": 1.01, "with_only_the_seven_nearest_put_down_to_the_array": 1.01, "with_the_array's_own_slowing": 1.0, "weight_kept_percent": 97, "on_the_dopant_percent": 1.6, "mostly_in_its_shell": "s", "on_the_replaced_atom_when_undoped_percent": 1.2}, "scattering_potential_for_electrons_eV_ang3": 38.0}, "LAK, a meta-GGA made for gaps and bonding": {"k_mesh": "3×3×3, through Γ", "spin": "It was run without spin.", "outcome": "Each dopant gives 1 free electron to the host's conduction band, or 5.7×10²⁰ cm⁻³.", "undoped_gap_eV": 2.185, "gap_change_eV": -0.181, "conduction_edge": {"shift_eV": -0.132, "weight_kept_percent": 97, "on_the_dopant_percent": 1.6}, "valence_edge": {"shift_eV": 0.048, "weight_kept_percent": 91, "on_the_dopant_percent": 0.0}, "free_electrons": {"with_the_dopant": {"fermi_level_above_the_conduction_edge_eV": 0.869, "fermi_level_above_the_valence_edge_eV": 2.874, "absorption_edge's_rise_eV": 0.816, "optical_mass_in_electron_masses": 0.348, "unscreened_plasma_energy_eV": 1.51}, "undoped_in_a_uniform_background": {"gap_change_eV": -0.001, "fermi_level_above_the_conduction_edge_eV": 0.862, "absorption_edge's_rise_eV": 0.989, "optical_mass_in_electron_masses": 0.35, "unscreened_plasma_energy_eV": 1.5}, "undoped_with_rigid_bands": {"fermi_level_above_the_conduction_edge_eV": 0.861, "absorption_edge's_rise_eV": 0.988, "optical_mass_in_electron_masses": 0.35, "optical_mass_by_axis": {"across c": 0.376, "along c": 0.308}, "unscreened_plasma_energy_eV": 1.5, "states_at_the_fermi_level_per_eV_cm3": 1.2e+21}}, "band_at_the_fermi_surface": {"slope_over_the_undoped_band's": 1.01, "with_only_the_seven_nearest_put_down_to_the_array": 1.01, "with_the_array's_own_slowing": 1.0, "weight_kept_percent": 97, "on_the_dopant_percent": 1.6, "mostly_in_its_shell": "s", "on_the_replaced_atom_when_undoped_percent": 1.2}, "scattering_potential_for_electrons_eV_ang3": 48.0}, "no_result": {"HSE06": "It wasn't run in this cell."}, "agreement": "The methods agree on the number of free carriers. At the undoped lattice the gap narrows in r²SCAN, TASK and LAK. Against the rigid bands', the optical mass changes by no more than 8% in r²SCAN, TASK and LAK."}, "run_times": ["PBEsol relaxation of a doped cell in VASP, 6 runs (72 atoms): 421 to 693 s each on 8 vCPUs (AMD EPYC, Intel Xeon).", "r²SCAN relaxation of a doped cell in VASP, 3 runs (72 to 144 atoms): 847 to 5,259 s each on 32 vCPUs (AMD EPYC).", "r²SCAN bands of the doped cell in VASP (144 atoms): 2,275 s on 32 vCPUs (Intel Xeon).", "r²SCAN bands of the undoped cell in VASP (144 atoms): 1,412 s on 32 vCPUs (AMD EPYC).", "r²SCAN bands of the undoped cell with carriers in a uniform background in VASP (144 atoms): 1,826 s on 32 vCPUs (AMD EPYC).", "TASK bands of the doped cell in VASP (144 atoms): 2,698 s on 32 vCPUs (AMD EPYC).", "TASK bands of the undoped cell in VASP (144 atoms): 2,735 s on 32 vCPUs (Intel Xeon).", "TASK bands of the undoped cell with carriers in a uniform background in VASP (144 atoms): 1,745 s on 32 vCPUs (AMD EPYC).", "LAK bands of the doped cell in VASP (144 atoms): 2,618 s on 32 vCPUs (AMD EPYC).", "LAK bands of the undoped cell in VASP (144 atoms): 1,776 s on 32 vCPUs (Intel Xeon).", "LAK bands of the undoped cell with carriers in a uniform background in VASP (144 atoms): 1,556 s on 32 vCPUs (AMD EPYC).", "r²SCAN stress of the doped cell in VASP (144 atoms): 2,829 s on 32 vCPUs (Intel Xeon).", "r²SCAN stress of the undoped cell in VASP (144 atoms): 2,495 s on 32 vCPUs (Intel Xeon)."]}